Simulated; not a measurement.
{"series": "F as an interstitial at the interfaces of NiAl (CsCl type)", "what_changes": "the other material or the faces that meet", "about": "These values are gathered from the members' own records, and the series may have further members that aren't given here. A pair of members is compared in the methods that have both. The methods disagree on it if two put it in opposite orders, each by more than any stated margin, and it's otherwise too close to tell if one is within that margin. Signs are counted likewise. A percentage is null where the mean size is within the margin. Agreement between methods doesn't show that they're right.", "quantities": [{"quantity": "segregation energy, in eV: the guest's lowest form at the interface less its lowest in the bulk, so negative where it's bound", "methods_and_checks": [{"for": ["coincidence interface of NiAl(110) with two sheets of graphene"], "about": "r²SCAN+rVV10 relaxations, from a learned potential's search, with the other methods as single points on those structures, scaled to their own lattices. They're at 0 K, with one guest in a small periodic cell. A guest is kept to its named sort of site, in the bulk too, though it may prefer another. In our tests on 6 cases at interfaces, twice the area moved the lowest segregation energy by 0.04 eV on average (8% of the mean size, and at most 0.11 eV), and the change in the work of separation by 0.07 eV on average (8% of the mean size, and at most 0.18 eV). Harder searches on other potentials found a form over 0.05 eV lower, in the bulk or at the interface, in none of 20 random cases, and on the faces in 4 of 20. None of those tests had a compound wire or SiO2. An added guest in a conducting compound has many forms. Too few measurements could be compared to pass or fail our segregation energies at interfaces. Against the only one, a loosely measured enthalpy at Al's interface with Al₂O₃, r²SCAN bound the guest too weakly, by 57% of the measured size."}, {"for": ["coincidence interface of NiAl(110) with Si-terminated 3C-SiC(111)", "coincidence interface of NiAl(110) with Ru(0001)", "coincidence interface of NiAl(110) with bcc Ta(110)", "coincidence interface of NiAl(110) with N-terminated wurtzite AlN(000-1)", "coincidence interface of NiAl(110) with Ta-terminated WC-type TaN(0001)", "coincidence interface of NiAl(110) with O-terminated α-quartz SiO2(0001)"], "about": "r²SCAN relaxations, from a learned potential's search, with the other methods as single points on those structures, scaled to their own lattices. They're at 0 K, with one guest in a small periodic cell. A guest is kept to its named sort of site, in the bulk too, though it may prefer another. In our tests on 6 cases at interfaces, twice the area moved the lowest segregation energy by 0.04 eV on average (8% of the mean size, and at most 0.11 eV), and the change in the work of separation by 0.07 eV on average (8% of the mean size, and at most 0.18 eV). Harder searches on other potentials found a form over 0.05 eV lower, in the bulk or at the interface, in none of 20 random cases, and on the faces in 4 of 20. None of those tests had a compound wire or SiO2. An added guest in a conducting compound has many forms. Too few measurements could be compared to pass or fail our segregation energies at interfaces. Against the only one, a loosely measured enthalpy at Al's interface with Al₂O₃, r²SCAN bound the guest too weakly, by 57% of the measured size."}], "members": [{"member": "coincidence interface of NiAl(110) with two sheets of graphene", "r²SCAN+rVV10": -3.58, "rev-vdW-DF2": -3.25, "RPBE+D4": -3.89}, {"member": "coincidence interface of NiAl(110) with Si-terminated 3C-SiC(111)", "r²SCAN": -2.9, "PBEsol": -2.63, "RPBE": -2.57}, {"member": "coincidence interface of NiAl(110) with Ru(0001)", "r²SCAN": -0.85, "PBEsol": -0.85, "RPBE": -0.79}, {"member": "coincidence interface of NiAl(110) with bcc Ta(110)", "r²SCAN": -2.55, "PBEsol": -2.43, "RPBE": -2.12}, {"member": "coincidence interface of NiAl(110) with N-terminated wurtzite AlN(000-1)", "r²SCAN": -3.78, "PBEsol": -3.69, "RPBE": -3.51}, {"member": "coincidence interface of NiAl(110) with Ta-terminated WC-type TaN(0001)", "r²SCAN": -1.49, "PBEsol": -1.41, "RPBE": -1.39}, {"member": "coincidence interface of NiAl(110) with O-terminated α-quartz SiO2(0001)", "note": "A form that counts at the interface moves three or more of the host's atoms by over 0.6 Å in this narrow cell, so its energy may depend on the coverage. In RPBE, at the interface, there's no value. Another form or spin state lies over 0.05 eV below r²SCAN's lowest there, in that method.", "r²SCAN": -4.24, "PBEsol": -3.86}], "agreement": {"margin": 0.05, "all methods": {"on_each_member's_sign": {"agree": 7, "disagree": 0}, "on_each_pair's_order": {"agree": 15, "disagree": 0}}, "PBEsol against r²SCAN": {"on_each_member's_sign": {"agree": 6, "disagree": 0}, "on_each_pair's_order": {"agree": 15, "disagree": 0}, "mean_difference": 0.157, "mean_absolute_difference_as_percent_of_the_mean_size": 5.9, "mean_absolute_difference_in_changes_between_members_as_percent_of_their_mean_size": 10.3}, "RPBE against r²SCAN": {"on_each_member's_sign": {"agree": 5, "disagree": 0}, "on_each_pair's_order": {"agree": 10, "disagree": 0}, "mean_difference": 0.238, "mean_absolute_difference_as_percent_of_the_mean_size": 10.3, "mean_absolute_difference_in_changes_between_members_as_percent_of_their_mean_size": 13.3}}}, {"quantity": "change in the ideal work of separation, in eV for each guest, when the interface is parted into two free faces, with the guest on the face of the wire", "methods_and_checks": [{"for": ["coincidence interface of NiAl(110) with two sheets of graphene"], "about": "r²SCAN+rVV10 relaxations, from a learned potential's search, with the other methods as single points on those structures, scaled to their own lattices. They're at 0 K, with one guest in a small periodic cell. A guest is kept to its named sort of site, in the bulk too, though it may prefer another. In our tests on 6 cases at interfaces, twice the area moved the lowest segregation energy by 0.04 eV on average (8% of the mean size, and at most 0.11 eV), and the change in the work of separation by 0.07 eV on average (8% of the mean size, and at most 0.18 eV). Harder searches on other potentials found a form over 0.05 eV lower, in the bulk or at the interface, in none of 20 random cases, and on the faces in 4 of 20. None of those tests had a compound wire or SiO2. An added guest in a conducting compound has many forms. This sort missed its lab check, of the sign of a guest's effect on adhesion. With the guest in the lowest form that counted on either face, r²SCAN (in some cases r²SCAN+rVV10) had the right sign in 12 of 13 cases where it lowers a measured adhesion, and in 6 of 11 where it raises one (3 of 11 before we found values on oxides' faces unsound, and stopped counting them). With the guest kept on the wire's face those were 9 of 13 and 9 of 11. Most of the measurements are loose, and a bare face can be far more reactive than a real one."}, {"for": ["coincidence interface of NiAl(110) with Si-terminated 3C-SiC(111)", "coincidence interface of NiAl(110) with Ru(0001)", "coincidence interface of NiAl(110) with N-terminated wurtzite AlN(000-1)", "coincidence interface of NiAl(110) with Ta-terminated WC-type TaN(0001)", "coincidence interface of NiAl(110) with O-terminated α-quartz SiO2(0001)"], "about": "r²SCAN relaxations, from a learned potential's search, with the other methods as single points on those structures, scaled to their own lattices. They're at 0 K, with one guest in a small periodic cell. A guest is kept to its named sort of site, in the bulk too, though it may prefer another. In our tests on 6 cases at interfaces, twice the area moved the lowest segregation energy by 0.04 eV on average (8% of the mean size, and at most 0.11 eV), and the change in the work of separation by 0.07 eV on average (8% of the mean size, and at most 0.18 eV). Harder searches on other potentials found a form over 0.05 eV lower, in the bulk or at the interface, in none of 20 random cases, and on the faces in 4 of 20. None of those tests had a compound wire or SiO2. An added guest in a conducting compound has many forms. This sort missed its lab check, of the sign of a guest's effect on adhesion. With the guest in the lowest form that counted on either face, r²SCAN (in some cases r²SCAN+rVV10) had the right sign in 12 of 13 cases where it lowers a measured adhesion, and in 6 of 11 where it raises one (3 of 11 before we found values on oxides' faces unsound, and stopped counting them). With the guest kept on the wire's face those were 9 of 13 and 9 of 11. Most of the measurements are loose, and a bare face can be far more reactive than a real one."}], "members": [{"member": "coincidence interface of NiAl(110) with two sheets of graphene", "r²SCAN+rVV10": -0.24, "rev-vdW-DF2": -0.31, "RPBE+D4": -0.42}, {"member": "coincidence interface of NiAl(110) with Si-terminated 3C-SiC(111)", "note": "In r²SCAN, PBEsol and RPBE, on the faces, the cell without the guest is magnetic, and the guest can change its moments. ", "r²SCAN": -0.96, "PBEsol": -1.17, "RPBE": -1.28}, {"member": "coincidence interface of NiAl(110) with Ru(0001)", "note": "The clean NiAl parts more easily within itself, so this isn't where the joint would break, and its own atoms may also gain by staying on the other face.", "r²SCAN": -2.98, "PBEsol": -2.93, "RPBE": -3.04}, {"member": "coincidence interface of NiAl(110) with N-terminated wurtzite AlN(000-1)", "note": "A form on the AlN that relaxed about 2.4 eV lower than the one given there isn't counted, since in it the guest has sunk into the other material, or displaced one of its atoms. In r²SCAN, PBEsol and RPBE, on the faces, the cell without the guest is magnetic, and the guest can change its moments. The clean NiAl parts more easily within itself, so this isn't where the joint would break, and its own atoms may also gain by staying on the other face. ", "r²SCAN": -1.38, "PBEsol": -1.33, "RPBE": -1.38}, {"member": "coincidence interface of NiAl(110) with Ta-terminated WC-type TaN(0001)", "note": "In r²SCAN, on the faces, the cell without the guest is magnetic, which may be an artefact. The clean NiAl parts more easily within itself, so this isn't where the joint would break, and its own atoms may also gain by staying on the other face.", "r²SCAN": -2.35, "PBEsol": -2.37, "RPBE": -2.43}, {"member": "coincidence interface of NiAl(110) with O-terminated α-quartz SiO2(0001)", "note": "A form that counts at the interface moves three or more of the host's atoms by over 0.6 Å in this narrow cell, so its energy may depend on the coverage. In RPBE, at the interface, there's no value. Another form or spin state lies over 0.05 eV below r²SCAN's lowest there, in that method. In r²SCAN, PBEsol and RPBE, on the faces, the cell without the guest is magnetic, and the guest can change its moments. The clean NiAl parts more easily within itself, so this isn't where the joint would break, and its own atoms may also gain by staying on the other face. So its faces are metastable, and the value of a guest that disturbs them is unsure by up to about 1.0 eV. The bare oxygen-rich face is far more reactive than a real one, and the lowest way of pairing its oxygens wasn't searched for.", "r²SCAN": -1.22, "PBEsol": -1.42}], "agreement": {"margin": 0.05, "all methods": {"on_each_member's_sign": {"agree": 6, "disagree": 0}, "on_each_pair's_order": {"agree": 9, "disagree": 1}}, "PBEsol against r²SCAN": {"on_each_member's_sign": {"agree": 5, "disagree": 0}, "on_each_pair's_order": {"agree": 9, "disagree": 1}, "mean_difference": -0.066, "mean_absolute_difference_as_percent_of_the_mean_size": 6.0, "mean_absolute_difference_in_changes_between_members_as_percent_of_their_mean_size": 14.9}, "RPBE against r²SCAN": {"on_each_member's_sign": {"agree": 4, "disagree": 0}, "on_each_pair's_order": {"agree": 6, "disagree": 0}, "mean_difference": -0.115, "mean_absolute_difference_as_percent_of_the_mean_size": 6.0, "mean_absolute_difference_in_changes_between_members_as_percent_of_their_mean_size": 13.9}}}, {"quantity": "change in the ideal work of separation, in eV for each guest, when the interface is parted into two free faces, with the guest on the face of the other material", "methods_and_checks": [{"for": ["coincidence interface of NiAl(110) with two sheets of graphene"], "about": "r²SCAN+rVV10 relaxations, from a learned potential's search, with the other methods as single points on those structures, scaled to their own lattices. They're at 0 K, with one guest in a small periodic cell. A guest is kept to its named sort of site, in the bulk too, though it may prefer another. In our tests on 6 cases at interfaces, twice the area moved the lowest segregation energy by 0.04 eV on average (8% of the mean size, and at most 0.11 eV), and the change in the work of separation by 0.07 eV on average (8% of the mean size, and at most 0.18 eV). Harder searches on other potentials found a form over 0.05 eV lower, in the bulk or at the interface, in none of 20 random cases, and on the faces in 4 of 20. None of those tests had a compound wire or SiO2. An added guest in a conducting compound has many forms. This sort missed its lab check, of the sign of a guest's effect on adhesion. With the guest in the lowest form that counted on either face, r²SCAN (in some cases r²SCAN+rVV10) had the right sign in 12 of 13 cases where it lowers a measured adhesion, and in 6 of 11 where it raises one (3 of 11 before we found values on oxides' faces unsound, and stopped counting them). With the guest kept on the wire's face those were 9 of 13 and 9 of 11. Most of the measurements are loose, and a bare face can be far more reactive than a real one."}, {"for": ["coincidence interface of NiAl(110) with Si-terminated 3C-SiC(111)", "coincidence interface of NiAl(110) with Ru(0001)", "coincidence interface of NiAl(110) with N-terminated wurtzite AlN(000-1)", "coincidence interface of NiAl(110) with Ta-terminated WC-type TaN(0001)"], "about": "r²SCAN relaxations, from a learned potential's search, with the other methods as single points on those structures, scaled to their own lattices. They're at 0 K, with one guest in a small periodic cell. A guest is kept to its named sort of site, in the bulk too, though it may prefer another. In our tests on 6 cases at interfaces, twice the area moved the lowest segregation energy by 0.04 eV on average (8% of the mean size, and at most 0.11 eV), and the change in the work of separation by 0.07 eV on average (8% of the mean size, and at most 0.18 eV). Harder searches on other potentials found a form over 0.05 eV lower, in the bulk or at the interface, in none of 20 random cases, and on the faces in 4 of 20. None of those tests had a compound wire or SiO2. An added guest in a conducting compound has many forms. This sort missed its lab check, of the sign of a guest's effect on adhesion. With the guest in the lowest form that counted on either face, r²SCAN (in some cases r²SCAN+rVV10) had the right sign in 12 of 13 cases where it lowers a measured adhesion, and in 6 of 11 where it raises one (3 of 11 before we found values on oxides' faces unsound, and stopped counting them). With the guest kept on the wire's face those were 9 of 13 and 9 of 11. Most of the measurements are loose, and a bare face can be far more reactive than a real one."}], "members": [{"member": "coincidence interface of NiAl(110) with two sheets of graphene", "r²SCAN+rVV10": 2.84, "rev-vdW-DF2": 2.64, "RPBE+D4": 2.56}, {"member": "coincidence interface of NiAl(110) with Si-terminated 3C-SiC(111)", "note": "In r²SCAN, PBEsol and RPBE, on the faces, the cell without the guest is magnetic, and the guest can change its moments. ", "r²SCAN": -2.89, "PBEsol": -3.07, "RPBE": -3.0}, {"member": "coincidence interface of NiAl(110) with Ru(0001)", "note": "The clean NiAl parts more easily within itself, so this isn't where the joint would break, and its own atoms may also gain by staying on the other face.", "r²SCAN": -2.4, "PBEsol": -2.36, "RPBE": -2.26}, {"member": "coincidence interface of NiAl(110) with N-terminated wurtzite AlN(000-1)", "note": "A form on the AlN that relaxed about 2.4 eV lower than the one given there isn't counted, since in it the guest has sunk into the other material, or displaced one of its atoms. In r²SCAN, PBEsol and RPBE, on the faces, the cell without the guest is magnetic, and the guest can change its moments. The clean NiAl parts more easily within itself, so this isn't where the joint would break, and its own atoms may also gain by staying on the other face. ", "r²SCAN": 1.05, "PBEsol": 1.21, "RPBE": 0.81}, {"member": "coincidence interface of NiAl(110) with Ta-terminated WC-type TaN(0001)", "note": "In r²SCAN, on the faces, the cell without the guest is magnetic, which may be an artefact. The clean NiAl parts more easily within itself, so this isn't where the joint would break, and its own atoms may also gain by staying on the other face.", "r²SCAN": -3.83, "PBEsol": -3.73, "RPBE": -3.52}], "agreement": {"margin": 0.05, "all methods": {"on_each_member's_sign": {"agree": 5, "disagree": 0}, "on_each_pair's_order": {"agree": 6, "disagree": 0}}, "PBEsol against r²SCAN": {"on_each_member's_sign": {"agree": 4, "disagree": 0}, "on_each_pair's_order": {"agree": 6, "disagree": 0}, "mean_difference": 0.03, "mean_absolute_difference_as_percent_of_the_mean_size": 4.7, "mean_absolute_difference_in_changes_between_members_as_percent_of_their_mean_size": 7.1}, "RPBE against r²SCAN": {"on_each_member's_sign": {"agree": 4, "disagree": 0}, "on_each_pair's_order": {"agree": 6, "disagree": 0}, "mean_difference": 0.025, "mean_absolute_difference_as_percent_of_the_mean_size": 7.9, "mean_absolute_difference_in_changes_between_members_as_percent_of_their_mean_size": 12.6}}}]}